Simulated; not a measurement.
{"formula": "LiCl", "space_group": "Fm-3m", "property": "the gap in a hybrid that is tuned to an exact condition in this crystal", "method": {"name": "an optimally tuned hybrid, starting from the crystal as relaxed in r²SCAN", "program": "Our DFT code; Quantum ESPRESSO 7.5 and the patched development version 8.0dev_s227 for the tuning; Wannier90 4.0.3", "run_in": "an optimally tuned hybrid", "in_general": "It is a PBE-based variant of Wing et al.'s hybrid (arXiv:2012.03278). Exact exchange has a share 1/ε∞ at long range. At short range it is tuned until removing an electron from a valence Wannier function costs its level's depth. Elements beyond Ni bring spin–orbit coupling. On 16 simple solids' measured cells, ours missed measured gaps by 0.13 eV on average, 0.4 at worst, allowing for omitted zero-point motion. Quantum ESPRESSO gives the energies, Wannier90 the function, pydefect the images' term and our DFT code the bands. Our own scripts find the share and the function's level and spread, and take spin–orbit coupling and off-mesh edges from a simpler hybrid.", "caveats": ["With r²SCAN's permittivity in place of a hybrid's, this version's gaps lay 0.1 eV under the published method's on average in 16 solids, and 0.3 eV under at most."]}, "notes": ["The crystal as relaxed in r²SCAN was calculated, with no atom moved, in a hybrid based on PBE whose share of exact exchange changes smoothly with the distance between electrons, from one value to another, and is half-way at 1.3 Å. That distance, set by a range parameter of 0.2 per bohr, is held fixed. Quantum ESPRESSO and Wannier90 tuned the share, and our DFT code gave the bands.", "The share at short range was tuned on a Wannier function of the topmost isolated valence bands (3 per formula unit), the one whose mean level was highest in a first trial. Its centre is at Cl, and its spread is 1.36 Å².", "This is the gap of a rigid lattice. Zero-point motion narrows MgO's by 0.5 eV and LiF's by 1.2 (Miglio et al., arXiv:2011.12765; Engel et al., arXiv:2205.04265)."], "structure": {"cell": {"a": 5.113}, "sites": [["Li", "4a", 0, 0, 0], ["Cl", "4b", 0.5, 0.5, 0.5]], "relaxed_in": "r²SCAN", "starting_structure": "a measured one from the Crystallography Open Database"}, "values": {"band_gap_by_the_optimally_tuned_hybrid_in_eV": 9.88, "excess_of_the_least_direct_gap_over_the_band_gap_by_the_optimally_tuned_hybrid_in_eV": 0, "tuned_share_of_exact_exchange_at_short_range_in_%": 47.3, "spread_of_the_Wannier_function_that_it's_tuned_on_in_Å²": 1.36}, "notes_on_the_results": {"notes": ["At long range the share is 35.4%, the inverse of the electronic permittivity, which by perturbation theory in r²SCAN is 2.83.", "In exact theory, taking an electron out of the highest filled level costs just that level's depth. A solid's bands are too spread out to show whether a hybrid obeys this, so it is asked of the function. In a cell of 40 atoms, with 0.84 eV added for the hole's periodic images, taking the electron out cost 0.39 eV more than the depth at a share of 34%, and 0.04 eV more than the depth at a share of 46%. A straight line through those gives the tuned share, 47.3%. An error of a tenth in the images' term would move that by 2.9 points.", "Band gap in the tuned hybrid, without spin–orbit coupling: 9.88 eV, direct, at Γ."]}, "run_times": {"this_calculation": ["Our DFT code, r²SCAN DFPT permittivity and Born charges with their ground state (2 atoms, 7×7×7 k-mesh): 2 s on 4 vCPUs (Intel Xeon).", "pydefect, image-charge correction: 1 s on 4 vCPUs (AMD EPYC).", "Our DFT code, PBE-based global hybrid single point with band energies (2 atoms, 5×5×5 k-mesh, bands at 2 k-points): 8 s on 16 vCPUs (Intel Xeon).", "Our DFT code, range-separated hybrid single point (2 atoms, 5×5×5 k-mesh): 2 s on 16 vCPUs (Intel Xeon)."]}}